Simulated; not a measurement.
{"property": "binding energies and charge levels of a defect pair", "host": "zinc-blende GaAs", "formula": "GaAs", "space_group": "F-43m", "defect": "Sn on a site of Ga next to Zn on a site of Ga", "symbol": "Sn_Ga–Zn_Ga", "method": "The defects' values and the gaps are calculated by DFT, and not measured. The main ones are the hybrid HSE06's, with r²SCAN's beside them where those were obtained. The program is the DFT code, a plane-wave PAW code, at 420 eV, with one mean-value k-point in each supercell. In every functional the cell is held at r²SCAN's lattice, and the host's sites and the distances between them are r²SCAN's. At each charge r²SCAN relaxed many starts in the small cell (sites, bonds made or broken, spins and random moves), and the best of those in the main cell. HSE06 then relaxed the best few at the charges that might be stable, with further starts where a carrier might settle on one atom. In the main cell the lowest states' energies add r²SCAN's change from that k-point to a 2×2×2 mesh. Charged cells have Kumagai and Oba's correction (Phys. Rev. B 89, 195205), by our own code, with the static permittivity. Band edges are the perfect crystal's in the same functional, a hybrid's from a coarse mesh plus r²SCAN's change to a fine one, and they aren't shifted to the measured gap. As a check of the size, r²SCAN's lowest structures were relaxed again in the large cell. There is no spin–orbit coupling, dispersion term or vibrational energy. Each run's spin is collinear and fixed. Open shells with no net spin were tried only on dangling bonds in a covalent crystal, or where some moments had turned over by themselves. Holes on separate anions were mostly tried only with parallel spins, so their net spin is undecided.", "known_error": "Against 60 measured levels of pairs, most of them in Si and none a deep one in an oxide, this method's HSE06 missed by 0.09 eV on average and by at most 0.42, so close levels or spins may be in the wrong order, and 14 of the 60 came out metastable or at or beyond a band's edge. Against 18 measured binding energies HSE06 missed by 0.21 eV on average and by at most 0.74, nearly always binding too strongly. Other functionals' values weren't checked against measurements. Levels in wide-gap oxides and nitrides are probably less sure, since they move with the share of exact exchange. The large cell moved about 95% of r²SCAN's levels and bindings by 0.09 eV or less, though it tends to move a layered host's further. Searching 61 defects again, with three times the random moves, found a lower state in HSE06 for 5 of them, by 0.2 to 0.5 eV, and at 7 of 183 stable charges.", "definitions": "The two parts are nearest neighbours of their kinds of site, and an interstitial lies beside its partner or on an atom beside it. A binding energy is the separate parts' energy less the pair's, so it's positive where they attract. At a fixed charge the parts share it in the cheapest way that their counted states allow, which may leave a hole (h⁺) or an electron (e⁻) to the crystal. At a given Fermi level each has its own stable charge, and electrons come and go at that level. A neutral defect is the lowest of its neutral state and its charged ones with their carriers given to the crystal, at the band's edge or self-trapped. Each charge has the lowest sites, shape and spin that were found for it, so a level may join states on unlike sites. Levels are thermodynamic. Stable charges, structures and unlabelled values are HSE06's. A level at or just beyond an edge is of a localised state, and may lie inside the real gap, above all where HSE06's is too narrow. Another functional's values are for the same charges, from its own valence band, and may lie outside its own gap. They're left out where no such state was obtained in it, or its lowest isn't counted. A state isn't counted if a carrier has over 30% of its weight spread on the far half of the atoms, so shallow, hydrogen-like levels are missing, and such a donor or acceptor shows as charged across the gap. Nor is one in which the host breaks down at an extreme charge, by joining its anions with more holes than the parts bring or by further atoms leaving their sites, though most that have a milder charge's shape do count, as do most pairs with v_O at +2. Such states weren't searched in full. A state's energy is its cell's less the perfect cell's, with its electrons exchanged at the valence band's top and no reservoir for its atoms. Its nearest atoms are in Å from its middle. An atom's moment is the spin in its share of the cell, which can be a neighbour's dangling bond's. A small v is a vacancy.", "notes_with_values_in_HSE06_unless_they_name_another_method": [], "band_gap_eV": {"HSE06": 1.35, "r2SCAN": 0.96}, "binding_energies": {"at_fixed_charge": [{"reaction": "Sn_Ga(+1) + Zn_Ga(-1) → Sn_Ga–Zn_Ga(0)", "binding_eV": {"HSE06": 0.29, "r2SCAN": 0.29, "r2SCAN_in_the_large_cell": 0.28}}], "by_fermi_level_in_HSE06": [{"fermi_level": "the valence band's top", "reaction": "Sn_Ga(+1) + Zn_Ga(-1) → Sn_Ga–Zn_Ga(0)", "binding_eV": {"HSE06": 0.29}}, {"fermi_level": "mid-gap", "reaction": "Sn_Ga(+1) + Zn_Ga(-1) → Sn_Ga–Zn_Ga(0)", "binding_eV": {"HSE06": 0.29}}, {"fermi_level": "the conduction band's bottom", "reaction": "Sn_Ga(+1) + Zn_Ga(-1) → Sn_Ga–Zn_Ga(0)", "binding_eV": {"HSE06": 0.29}}], "between_neutral_defects_in_HSE06": {"binding_eV": {"HSE06": 1.64}, "with_their_carriers_in_the_crystal": ["Sn_Ga(+1)", "Zn_Ga(-1)"]}, "further_apart_in_r2SCAN": {"charge": 0, "about": "Some pairings beyond nearest neighbours, on the nearest pair's kinds of site, each relaxed once at its spin, with no search. A negative energy means that it's bound more strongly.", "pairings": [{"sites_apart_Å": 5.67, "energy_above_the_nearest_pair_eV": {"r2SCAN": 0.08}}]}}, "stable_charges_in_HSE06": [0], "charge_transition_levels": [], "parts_alone": {"Sn_Ga": {"stable_charges_in_HSE06": [1], "charge_transition_levels": []}, "Zn_Ga": {"stable_charges_in_HSE06": [-1], "charge_transition_levels": []}}, "states": [{"method": "HSE06, with r²SCAN's change to the finer mesh in its energy", "charge": 0, "stable_for_fermi_levels_eV": [0.0, 1.35], "net_spin_μB": 0, "structure": "One Zn lies on a 4-fold site of Ga, with 4 As at 2.43 to 2.46 Å. One Sn lies on a 4-fold site of Ga, with 4 As at 2.57 to 2.60 Å. Those two atoms are 4.04 Å apart.", "energy_eV": {"HSE06": -1779.297}, "of_which_Kumagai_Oba_correction_eV": 0, "nearest_atoms": ["Zn -1.43 1.43 0.03", "Sn 1.43 -1.43 -0.03", "As -2.81 -0.02 1.41", "As 0.02 2.81 1.41", "As -2.81 2.81 -1.42", "As -0.07 0.07 -1.50", "As 2.94 -2.94 -1.49", "As 2.93 0.05 1.49", "As -0.05 -2.93 1.49"]}], "search": {"charges_tried": [-2, -1, 0, 1, 2], "r2SCAN_relaxations_in_the_small_cell": 228, "r2SCAN_relaxations_in_the_main_cell": 10, "HSE06_relaxations": 1}, "host_crystal": {"lattice": "relaxed in r²SCAN", "primitive_cell_Å": ["2.8335 -2.8335 0.0000", "-2.8335 0.0000 -2.8333", "2.8335 2.8335 0.0000"], "atoms_Å": ["Ga 0.0000 0.0000 0.0000", "As 1.4167 -1.4167 -1.4167"], "static_permittivity_in_r2SCAN_xx_yy_zz": [13.6, 13.6, 13.6], "supercells": {"small": {"atoms": 64, "nearest_image_Å": 11.3}, "main": {"atoms": 216, "nearest_image_Å": 17.0, "matrix": [[3, 6, 3], [3, 0, 3], [3, 0, -3]], "k_point": [0.23, -0.23, -0.25]}, "large": {"atoms": 440, "nearest_image_Å": 23.7}}}, "run_times": ["search of many r²SCAN relaxations, four at a time, in the small cell, 9 runs (64 atoms): 637 to 1,673 s each on 16 vCPUs (AMD EPYC).", "r²SCAN relaxation, in the main cell: 72 s on 32 vCPUs (AMD EPYC).", "r²SCAN relaxation, in the main cell, 11 runs: 6 to 17 s each on one H100.", "HSE06 band edges, in the primitive cell (2 atoms): 15 s on 32 vCPUs (AMD EPYC).", "r²SCAN band edges, in the primitive cell, 2 runs (2 atoms): 6 to 25 s each on 32 vCPUs (AMD EPYC).", "HSE06 relaxation, in the main cell, 2 runs: 16 to 19 s each on one H100.", "r²SCAN single point, in the main cell on 2×2×2 k-points: 273 s on 32 vCPUs (AMD EPYC).", "r²SCAN single point, in the main cell on 2×2×2 k-points, 5 runs: 10 to 11 s each on one H100.", "r²SCAN single point, in the main cell: 5 s on one H100.", "r²SCAN relaxation, in the large cell, 2 runs: 14 to 17 s each on one H100."]}